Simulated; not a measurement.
{"formula": "CuAlSe2", "space_group": "I-42d", "property": "point defect", "of": {"defect": "Cr on Cu's site"}, "method": {"name": "r²SCAN supercell at one k-point, searched from several starting structures in PBEsol, corrected for its size, and set against HSE06's band edges", "program": "VASP 6.6.1, with our DFT code for the band edges and the permittivity, and pydefect 0.10.1 for the correction", "known_error": "Twenty-nine levels of Ti to Cu, nearly all in tetrahedral semiconductors, were 0.2 eV from measured ones on average, but both in gaps of over 3.5 eV were 0.8 too high; formation energies were 0.5 eV off for Schottky and Frenkel pairs, nearly all in halides, and a like calculation of neutral oxygen vacancies was 0.8 eV off."}, "notes": ["Charges from +3 to −3 were calculated, in a supercell of 48 atoms whose images lie 10.4 Å apart. There, at one k-point, VASP relaxed 36 defect structures with PBEsol, and then, with r²SCAN, the best at each charge that the defect held. A relaxation stops, often at its first step in the second functional, once it is predicted to gain under 4 meV more in the first or 8 meV in the second, and that gain is counted. One that runs out of steps may have up to 50 meV left. The size correction (after Kumagai and Oba) uses a static permittivity of 8.8 to 9.0 by axis.", "Where Cr has a partly filled d or f shell, its levels are less sure, since r²SCAN misplaces such a shell.", "The remaining notes are on the crystal's structure and ground state.", "r²SCAN puts Cu's and Ag's filled d levels too high, so such a compound's gap is typically 0.6 to 1.1 eV too narrow, and can close."], "caution": "Some of these results are doubtful; see the notes after them.", "values": {"host_band_gap_eV": 2.28, "stable_charges": [1, 0], "transition_levels": [{"charges": "+1/0", "above_valence_band_eV": 0.89, "below_conduction_band_eV": 1.39}], "formation_energy_with_fermi_level_at_valence_band_top_eV": {"+2": 0.81, "+1": 0.26, "0": 1.15, "-1": 3.85}, "formation_energy_with_fermi_level_in_mid_gap_eV": 1.15, "growth_for_these_energies": {"favours_the_defect": "most", "chemical_potentials_from_elements_at_0_K_eV": {"Cr": -0.75, "Cu": 0.0}, "in_equilibrium_with": ["elemental Cu", "solid AlCrSe₃ (structure by analogy)", "solid CuAl₅Se₈ (structure by analogy)"]}, "unpaired_electrons": {"+1": 4, "0": 5}, "capture_of_a_carrier": {"charge_before": 1, "captures": "electron", "zero_phonon_line_eV": 1.39, "relaxation_energy_eV": 0.17, "mean_phonon_energy_meV": 29, "huang_rhys_factor": 5.9, "classical_barrier_to_nonradiative_capture_eV": 2.12, "emission_peak_if_radiative_eV": 1.21, "emission_width_at_300_K_eV": 0.23}}, "structure": {"cell": {"a": 5.595, "c": 11.046}, "sites": [["Cu", "4a", 0, 0, 0], ["Al", "4b", 0, 0, 0.5], ["Se", "8d", 0.2526, 0.25, 0.125]], "relaxed_in": "r²SCAN", "starting_structure": "a measured one from the Crystallography Open Database"}, "ground_state": {"method": "r²SCAN", "program": "our DFT code", "energy_above_hull_meV_per_atom": 0, "magnetic_order": "none"}, "notes_on_the_results": {"notes": ["Aligned by the mean electrostatic potential, HSE06's valence-band top lies 0.70 eV below r²SCAN's, and its conduction-band bottom 0.07 eV above r²SCAN's, whose gap is 1.51 eV with the supercell's settings. Unless it is said below, a deep level stays put while those edges move, so its depth changes by that edge's shift.", "No negative state was found to be stable in the gap (though the crossing (0/−1) lies only 0.42 eV inside the conduction band).", "At a charge of +1, with four unpaired electrons and 93% of the atoms' spin on one Cr, it has 4 Se at 2.51 Å, where Cu had 4 Se at 2.42 Å. At a charge of 0, with five unpaired electrons and 95% of the atoms' spin on one Cr, it has 4 Se at 2.54 Å, where Cu had 4 Se at 2.42 Å.", "At a charge of +1 the defect can capture an electron from the conduction-band bottom, which frees 1.39 eV. The atoms then move, by 2.6 amu^½ Å in mass-weighted distance, and give 0.17 eV to phonons, so the emission peaks at 1.21 eV. Of that relaxation, 0.06 eV is the correction for the cell's size, mostly for the ions' polarisation beyond it. The motion and its forces are only those within the cell. By the forces that set off that motion, the phonons' mean energy is 29 meV, and so the Huang–Rhys factor is 5.9. That makes the band 0.17 eV wide at half its height in the cold, and 0.23 eV at 300 K. The two states' parabolas cross 2.1 eV up, which is the classical barrier to capture without light. Any error in HSE06's gap passes into these energies. Stiff modes rule the phonons' mean energy, so the Huang–Rhys factor is a lower bound. This isn't the light of a transition within Cr's own d or f shells, which wasn't calculated. In our tests in GaN, this method's emission peaks were 0.15 to 0.9 eV too low.", "With the Fermi level at the valence-band top, the formation energy is 3.65 eV at a charge of +3, 6.80 eV at −2 and 10.71 eV at −3. By these runs those charges are never stable, and in a larger cell the defect may not keep them.", "At a charge of +2, where it isn't stable, the last carriers may be the band's own, which only so small a cell holds near the defect. Only the nearest neighbours are listed, so longer bonds may be left out."]}, "run_times": {"this_property": ["Our DFT code, r²SCAN single point (8 atoms, 75 k-points): 9 s on 4 vCPUs (Intel Xeon).", "Our DFT code, HSE06 single point with band energies (8 atoms, 75 k-points, bands at 1 k-point): 74 s on 16 vCPUs (Intel Xeon).", "Our DFT code, r²SCAN single point with band energies (8 atoms, 147 k-points, bands at 4 k-points): 14 s on 4 vCPUs (Intel Xeon).", "Our DFT code, r²SCAN DFPT Γ-point phonons, permittivity and Born charges with their ground state (8 atoms, 5×5×5 k-mesh, 6×6×6 k-mesh for the field's response in a reduced basis): 4.8 min on 16 vCPUs (Intel Xeon).", "pydefect, finite-size charge corrections, 39 runs: 2 to 3 s each on 4 vCPUs, summing to 86 s.", "Its runs, timed or not, include those on the perfect crystal, and any on an element, but not those behind its hull of competing phases."]}}